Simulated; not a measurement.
{"formula": "C12H22N6O10", "space_group": "P-1", "property": "effective masses", "method": {"name": "r²SCAN+rVV10 without spin–orbit coupling or phonons, as the bare bands' conductivity masses, averaged over each edge's carriers at 300 K", "program": "The DFT code and BoltzTraP2 26.3.1"}, "notes": ["A carrier's mass is the harmonic mean over directions.", "The distance to the next band is the least at one k-point, among the states within 0.1 eV of the edge.", "A density-of-states mass gives the effective density of states at 300 K, and can lie under the conductivity mass where a band isn't parabolic.", "Values are capped at 50 mₑ. A heavier mass is only rough, and the interpolation's noise can make it far too light.", "Coordinates of k are in the reciprocal axes of the conventional cell.", "The remaining notes are on the crystal's structure and ground state.", "In a crystal of molecules, the gap in r²SCAN+rVV10 was typically 35 to 45% narrower than by G₀W₀ in our tests."], "caution": "Some of these results are doubtful; see the notes after them.", "values": {"electron_mass_mₑ": 22, "electron_masses_by_direction_mₑ": {"along b": 9.1, "at 8° from c": 39, "at 4° from the normal to the bc plane": "over 50"}, "electron_density_of_states_mass_mₑ": 11, "effective_density_of_conduction_states_at_300_K_per_cm3": 9.6e+20, "conduction_bottom_at": "zone-boundary point k = (0, 0.5, 0)", "distance_to_the_next_conduction_band_eV": 0.19, "hole_mass_mₑ": 28, "hole_masses_by_direction_mₑ": {"at 3° from c": 15, "at 12° from the normal to the bc plane": 34, "at 13° from the normal to the ac plane": "over 50"}, "hole_density_of_states_mass_mₑ": 18, "effective_density_of_valence_states_at_300_K_per_cm3": 2e+21, "valence_top_at": "Γ", "distance_to_the_next_valence_band_eV": 0.0}, "structure": {"cell": {"a": 6.081, "b": 7.124, "c": 10.116, "alpha": 97.91, "beta": 96.54, "gamma": 90.49}, "sites": [["C", "2i", 0.0352, 0.1141, 0.1306], ["C", "2i", 0.1932, 0.966, 0.9299], ["C", "2i", 0.2553, 0.6706, 0.4811], ["C", "2i", 0.3841, 0.2465, 0.6287], ["C", "2i", 0.427, 0.6737, 0.2929], ["C", "2i", 0.444, 0.7496, 0.5601], ["H", "2i", 0.02, 0.6005, 0.2159], ["H", "2i", 0.0201, 0.2548, 0.1866], ["H", "2i", 0.0826, 0.3257, 0.9188], ["H", "2i", 0.1082, 0.6406, 0.5268], ["H", "2i", 0.1459, 0.0965, 0.4051], ["H", "2i", 0.2379, 0.2105, 0.6728], ["H", "2i", 0.2841, 1.0068, 0.8507], ["H", "2i", 0.2805, 0.5819, 0.8797], ["H", "2i", 0.323, 0.1943, 0.0632], ["H", "2i", 0.419, 0.6462, 0.1843], ["H", "2i", 0.4497, 0.78, 0.6686], ["O", "2i", 0.0221, 0.0278, 0.3425], ["O", "2i", 0.0967, 0.4227, 0.8608], ["O", "2i", 0.1357, 0.9936, 0.2225], ["O", "2i", 0.3192, 0.8242, 0.9922], ["O", "2i", 0.3899, 0.6901, 0.8843], ["N", "2i", 0.1754, 0.1266, 0.0284], ["N", "2i", 0.2467, 0.632, 0.3478], ["N", "2i", 0.3759, 0.209, 0.4954]], "relaxed_in": "r²SCAN+rVV10", "starting_structure": "a measured one from the Crystallography Open Database"}, "ground_state": {"method": "r²SCAN+rVV10", "program": "dft", "energy_above_hull_meV_per_atom": 449, "magnetic_order": "none"}, "notes_on_the_results": {"notes": ["Electrons, whose edge lies at the zone-boundary point k = (0, 0.5, 0): 9.08 mₑ along b, 39.3 at 8° from c and 350 at 4° from the normal to the bc plane, with a harmonic mean of 21.7. Their density-of-states mass, with all bands and valleys, is 11.4 mₑ. At the edge's own wavevector, the next band lies 0.36 eV higher. Among the states within 0.1 eV of the edge, that vertical distance falls to about 0.19 eV.", "Holes, whose edge lies at Γ: 14.7 mₑ at 3° from c, 34.1 at 12° from the normal to the bc plane and 97 at 13° from the normal to the ac plane, with a harmonic mean of 27.9. Their density-of-states mass, with all bands and valleys, is 18.4 mₑ. At the edge's own wavevector, the next band lies 0.14 eV lower. Among the states within 0.1 eV of the edge, that vertical distance falls to zero.", "HSE06 puts the valence top at zone-boundary point k = (0.5, −0.5, 0), so the holes' masses may differ from these.", "The remaining notes are on the crystal's structure and ground state.", "Its volume ends 6% smaller than in the measured structure from which it began. The calculation leaves out thermal and zero-point expansion."], "on_the_method": {"known_error": "We have no test on crystals of molecules or on bands as narrow as its electrons' and holes', whose masses depend strongly on the functional, and whose real carriers often hop as small polarons."}}, "run_times": {"this_property": ["r²SCAN+rVV10 single point with band energies, 6 runs (50 atoms, 24 k-points): from 14 s (bands at 27 k-points) to 68 s (bands at 320 k-points) on 16 vCPUs (Intel Xeon), summing to 3.8 min.", "BoltzTraP2, band interpolation and Boltzmann transport (50 atoms, 5 bands, 346 irreducible k-points): 4 s on 4 vCPUs (AMD EPYC).", "Together these used 62 vCPU-minutes."]}}